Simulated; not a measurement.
{"formula": "Tl2TmYSe4", "space_group": "P2/m", "property": "band gap", "method": {"name": "HSE06, without phonons or spin–orbit coupling, but for the values that name the coupling", "program": "our DFT code", "known_error": "In our tests on six semiconductors with 4f electrons in the core, HSE06's gap was narrower than the measured one, mostly an edge of absorption, by 0.35 eV on average and by up to 0.6."}, "notes": ["HSE06's band edges were sought on its k-mesh, at points where the ground state's bands lie at or near their edges, and where its own levels pointed to a narrower gap. So a place that symmetry doesn't fix is usually taken from those bands, and is only rough.", "Real 4f levels can lie within the gap, and absorb light below it.", "Coordinates of k are in the reciprocal axes of the conventional cell.", "The remaining notes are on the crystal's structure and ground state.", "Tm is calculated as trivalent, with its 4f electrons held in the core, so their moment and levels are left out. Its PAW file is pslibrary's, regenerated with an added f projector that was set by agreement with VASP.", "Tm's empty 4f level may really lie below the conduction band, and narrow the gap.", "The ground state's values with spin–orbit coupling are our DFT code's without it, plus the changes that VASP finds in r²SCAN, since our DFT code can't add it with our PAW files that hold 4f electrons in the core."], "caution": "The crystal's structure or ground state is in some doubt; see the notes after the results.", "structure": {"cell": {"a": 7.115, "b": 4.107, "c": 8.054, "beta": 107.12}, "sites": [["Tl", "1a", 0, 0, 0], ["Tl", "1e", 0.5, 0.5, 0], ["Tm", "1f", 0, 0.5, 0.5], ["Y", "1g", 0.5, 0, 0.5], ["Se", "2m", 0.2309, 0, 0.7036], ["Se", "2n", 0.2613, 0.5, 0.2947]], "relaxed_in": "r²SCAN+rVV10", "starting_structure": "a calculated one from the Alexandria database"}, "values": {"band_gap_eV": 1.62, "gap_type": "indirect", "valence_top_at": "zone-boundary point k = (0, 0, 0.5)", "conduction_bottom_at": "near k = (0.5, 0.45, −0.5)", "least_direct_gap_eV": 1.86, "least_direct_gap_at": "zone-boundary point k = (0, 0, 0.5)", "band_gap_with_spin_orbit_eV": 1.49, "least_direct_gap_with_spin_orbit_eV": 1.81}, "ground_state": {"method": "r²SCAN+rVV10", "program": "our DFT code", "energy_above_hull_meV_per_atom": 1, "band_gap_eV": 1.37, "band_gap_with_spin_orbit_eV": 1.24, "magnetic_order_without_4f_moments": "none"}, "notes_on_the_results": {"notes": ["The gap with spin–orbit coupling is HSE06's, less the 0.13 eV that the coupling takes from the gap in VASP's r²SCAN on this structure. That is only an estimate, and may be too wide, since VASP's band edges weren't searched for. The least direct gap with it is estimated in the same way. The coupling can't be added in our DFT code, since our PAW files with 4f electrons in the core are only scalar-relativistic.", "The remaining notes are on the crystal's structure and ground state.", "The ground state's band edges weren't searched for again with spin–orbit coupling, so its gap with that may be too wide."]}, "run_times": {"this_property": ["Our DFT code, HSE06 single point with band energies (8 atoms, 72 k-points, bands at 4 k-points): 3.5 min on 16 vCPUs (Intel Xeon)."]}}